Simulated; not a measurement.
{"formula": "V4Mn5Fe", "space_group": "P4/mmm", "property": "optical response and colour of a metal", "method": {"name": "r²SCAN", "program": "dft", "known_error": "In our tests on 21 metals, its reflectance near 633 nm missed the measured one by 4 percentage points in the median, but by 19 to 28 in copper, TiN and AuAl₂, and in an earlier test by 38 in VN."}, "notes": ["The spectrum is that of independent particles, without local fields or spin–orbit coupling. The free electrons' damping isn't calculated, but taken as 0.1 eV. The transitions between bands are smeared by 0.1 eV, and their lifetimes, which would smooth peaks and dips, are left out.", "A reflectance is a flat surface's at normal incidence, and the colour is that of its mirror reflection in daylight. They and ε are means over polarisations. The film is free-standing and has that mean ε, and the sunlight is AM1.5G. The sphere is far smaller than the wavelength, and a value for a range is a mean over photon energy. The dip is the lowest clear local minimum from 390 to 750 nm, and its place is only rough.", "These are the figures of the magnetic order that is given, and can change much with that order. The plasma energy and colour can be far off if the moments are false.", "The lowest plasmon is taken as the first energy at which ε₁ rises through zero with an ε₂ under 2, or under 5 if that zero is sharp. The strongest peak of energy loss can lie far higher. Over 8 eV ε₁ often grazes zero, so the plasmon can be many eV wide, and another zero could have counted. Its energy hasn't been tested against measurement.", "The remaining notes are on the crystal's structure and ground state.", "r²SCAN puts the magnetic metals Cr, Fe and Co too low in energy beside many of their compounds, so one that has been made can seem unstable, most of all where that element is among its competing phases.", "r²SCAN can give a metal moments that are too large, or that the real one lacks, and can choose the wrong order.", "r²SCAN's large moments on V made several metals' volumes over 5% too large in our tests."], "values": {"unscreened_plasma_energy_of_free_electrons_eV": 3.39, "least_unscreened_plasma_energy_over_polarisations_eV": 2.53, "polarisation_of_plasmon_and_onset": "across c", "lowest_plasmon_eV": 15.9, "interband_onset_eV": null, "reflectance_percent": {"450 nm": 49, "550 nm": 47, "633 nm": 46, "650 nm": 47}, "permittivity_at_633_nm": {"ε1": 6.7, "ε2": 17}, "dip_in_reflectance": {"wavelength_nm": 610, "reflectance_percent": 46}, "interband_ε2": {"0.5 eV": 74, "0.75 eV": 45, "1 eV": 30, "1.25 eV": 22, "1.5 eV": 22, "2 eV": 17, "3 eV": 24, "5 eV": 9.4}, "colour_CIELAB": {"L*": 74, "a*": 0, "b*": -2, "C*": 2}, "sunlight_absorbed_by_an_opaque_piece_percent": 45, "daylight_through_a_10_nm_film_percent": 24, "width_of_hyperbolic_range_eV": 0.0, "absorption_of_a_small_sphere_in_water_um2_per_um3": {"400 to 700 nm": 9.9, "700 to 1350 nm": 5.8}, "mean_interband_ε2_from_800_to_2500_nm": 35}, "structure": {"cell": {"a": 2.983, "c": 14.707}, "sites": [["V", "2g", 0, 0, 0.1011], ["V", "2g", 0, 0, 0.3036], ["Mn", "1c", 0.5, 0.5, 0], ["Mn", "2h", 0.5, 0.5, 0.2009], ["Mn", "2h", 0.5, 0.5, 0.3988], ["Fe", "1b", 0, 0, 0.5]], "relaxed_in": "r²SCAN", "starting_structure": "a calculated one from the Alexandria database"}, "ground_state": {"method": "r²SCAN", "program": "dft", "energy_above_hull_meV_per_atom": 48, "magnetic_order": "ferrimagnetic"}, "notes_on_the_results": {"notes": ["The free electrons' plasma energy is 3.39 eV (3.7 across c and 2.5 along c). The plasmon is given for light polarised across c, where the crystal conducts best. That polarisation's ε₁ first rises through zero at 1.16 eV, but with an ε₂ of 24 that is too damped to count as a plasmon. The lowest zero that is sharp, or has little loss, is the plasmon at 15.90 eV.", "Up to 8 eV, the mean ε₂ of the transitions between bands has local peaks of 25 at 3.2 eV and 4.7 at 7.5 eV. For light polarised across c, the ε₂ of the transitions between bands is already over 1 at 0.3 eV, the lowest energy that is looked at, so no onset is given. A clear window, in which it stays under 1 just above the plasmon, is looked for only where the plasmon lies under 5 eV.", "The absorption of a small sphere of it in water has no strong, clear peak between 0.5 and 5 eV, but rises to 48 μm² per μm³ by 5 eV. The sphere's plasmon needs ε₁ near −3.5 and a small ε₂.", "From 1.16 eV to 1.42 eV, ε₁ is negative for one polarisation and positive for another, and that is the widest of several such stretches. But to count as hyperbolic it has to be larger in size than ε₂ in both, and no such range is 0.05 eV wide. Within that stretch it comes nearest at 1.30 eV, where ε is 3.5 + 22i across c and −3.7 + 22i along c."]}, "run_times": {"this_property": ["r²SCAN single point with independent-particle optics (10 atoms, 676 k-points, 338-point k-mesh for the optics, 170 bands, k·p interpolation between the k-points, spin-polarised): 5.4 min on 4 vCPUs (AMD EPYC)."]}}